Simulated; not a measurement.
{"formula": "ErNb6Sn5", "space_group": "R-3m", "property": "Mössbauer parameters", "of": {"nucleus": "119Sn"}, "method": {"name": "r²SCAN", "program": "our DFT code", "known_error": "In our tests its isomer shifts missed 27 measured ones by 0.12 mm/s on average, and its splittings were typically a quarter off, and too large for tin(II)."}, "notes": ["The parameters are for atoms at rest. Velocities are for the γ ray of 23.87 keV. The splitting has the sign of eQVzz, for the excited level's tabulated quadrupole moment Q of −132 mb (Stone, IAEA, INDC(NDS)-0833, 2021). A site's number counts its element's sites in the structure's order.", "The isomer shift is against CaSnO₃ or SnO₂, from the density at the nucleus by a straight line that is fitted to the measured shifts of 27 sites. How well it ranks similar crystals hasn't been tested. Any hyperfine field from the 4f moments of Er is left out.", "Spin–orbit coupling is left out, which can move the gradients at and beside Sn. In our tests it moved some heavy elements' by next to nothing, and Bi's in Bi₂Se₃ by over half.", "The remaining notes are on the crystal's structure and ground state.", "Er is calculated as trivalent, with its 4f electrons held in the core, so their moment and levels are left out. Its PAW file is pslibrary's, regenerated with an added f projector that was set by agreement with VASP."], "structure": {"cell": {"a": 5.802, "c": 51.487}, "sites": [["Er", "6c", 0, 0, 0.0899], ["Nb", "18h", 0.1612, 0.8388, 0.4735], ["Nb", "18h", 0.1664, 0.8336, 0.2866], ["Sn", "6c", 0, 0, 0.0301], ["Sn", "6c", 0, 0, 0.1476], ["Sn", "6c", 0, 0, 0.2399], ["Sn", "6c", 0, 0, 0.3333], ["Sn", "6c", 0, 0, 0.4261]], "relaxed_in": "r²SCAN", "starting_structure": "a measured one from the Crystallography Open Database"}, "values": {"sites": {"Sn1": {"isomer_shift_mm_per_s": 1.72, "quadrupole_splitting_mm_per_s": -0.74, "Vzz_1e21_V_per_m2": 8.9, "asymmetry": 0, "Vzz_axis": "along c (along its bonds to Er and Sn)"}, "Sn2": {"isomer_shift_mm_per_s": 1.53, "quadrupole_splitting_mm_per_s": 0.1, "Vzz_1e21_V_per_m2": -1.15, "asymmetry": 0, "Vzz_axis": "along c (towards a neighbouring Er)"}, "Sn3": {"isomer_shift_mm_per_s": 1.74, "quadrupole_splitting_mm_per_s": 1.76, "Vzz_1e21_V_per_m2": -21.2, "asymmetry": 0, "Vzz_axis": "along c"}, "Sn4": {"isomer_shift_mm_per_s": 1.92, "quadrupole_splitting_mm_per_s": 2.14, "Vzz_1e21_V_per_m2": -25.8, "asymmetry": 0, "Vzz_axis": "along c"}, "Sn5": {"isomer_shift_mm_per_s": 1.73, "quadrupole_splitting_mm_per_s": 1.74, "Vzz_1e21_V_per_m2": -21.0, "asymmetry": 0, "Vzz_axis": "along c"}}, "mean_isomer_shift_mm_per_s": 1.73}, "ground_state": {"method": "r²SCAN", "program": "our DFT code", "energy_above_hull_meV_per_atom": 0, "magnetic_order_without_4f_moments": "none"}, "notes_on_the_results": {"notes": ["By Löwdin's projections, Sn3's valence shell holds 1.31 s and 2.95 p electrons, of which the p orbital along the axis of Vzz holds 1.11 electrons, and the two across it 0.92 each on average; Sn4's valence shell holds 1.36 s and 2.70 p electrons, of which the p orbital along the axis of Vzz holds 1.08 electrons, and the two across it 0.81 each on average; Sn5's valence shell holds 1.28 s and 2.92 p electrons, of which the p orbital along the axis of Vzz holds 1.08 electrons, and the two across it 0.92 each on average. These counts move charge from anions to cations, so they compare only between sites with like neighbours, and to about 0.03 electron. In our tests such counts followed large changes of a gradient, but not always those of about 10%. In a few test crystals an s electron was worth about +3.6 mm/s of shift, and a p electron −0.4."]}, "run_times": {"this_property": ["Our DFT code, r²SCAN single point with electric field gradients, 2 runs (24 atoms): 18 s (196 k-points) and 30 s (432 k-points) on 16 vCPUs (AMD EPYC).", "Our DFT code, r²SCAN single point (24 atoms, 196 k-points): 24 s on 16 vCPUs (AMD EPYC).", "Together these used 19 vCPU-minutes."]}}